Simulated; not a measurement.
{"formula": "Ni9RuAl2", "space_group": "P4/mmm", "property": "relaxed structure and formation energy", "method": {"name": "r²SCAN", "program": "dft", "known_error": "On magnetic metals in our tests, it missed measured formation enthalpies by 0.08 eV per atom and volumes by 2% on average. Its competing phases and elements may have used any of our builds. Put on one zero, their energies agreed within 0.13 meV per atom in nine of ten, but about one magnetic run in fifty ended in another state."}, "notes": ["A learned potential took the relaxation's first steps, and DFT finished it. No distortion of lower symmetry was looked for, except any that an order of spins or orbitals brings, so the crystal may be unstable against one.", "The hull is built from a list of measured and predicted phases of these elements, in the same method. Most of those were relaxed by a learned potential and then loosely by DFT, which in a few left the potential's cell as it was.", "In our tests the cohesive energies of 22 transition metals missed by 0.4 eV per atom on average, and a compound carries its elements' errors in proportion.", "The states at the Fermi level are averaged over about 0.1 eV.", "A label such as Ni1 counts that element's sites, in the structure's order.", "The formation energy is relative to ferromagnetic fcc Ni, hcp Ru and fcc Al.", "Our list of phases has no other structure of this formula, so none was compared.", "The calculation leaves out spin–orbit coupling, which is strong on Ru, and can change or remove the moments, and with them the order and any gap.", "r²SCAN can give a metal moments that are too large, or that the real one lacks, and can choose the wrong order."], "structure": {"cell": {"a": 3.558, "c": 10.596}, "sites": [["Ni", "1a", 0, 0, 0], ["Ni", "2e", 0, 0.5, 0.5], ["Ni", "2g", 0, 0, 0.3347], ["Ni", "4i", 0, 0.5, 0.1691], ["Ru", "1c", 0.5, 0.5, 0], ["Al", "2h", 0.5, 0.5, 0.3369]], "relaxed_in": "r²SCAN", "before_relaxation": {"source": "a calculated one, made by putting other elements into a structure from the Materials Project or the Crystallography Open Database and relaxing it with the learned potential PET-OMat", "space_group": "P4/mmm", "cell": {"a": 3.588, "c": 10.619}, "sites": [["Ni", "1a", 0, 0, 0], ["Ni", "2e", 0, 0.5, 0.5], ["Ni", "2g", 0, 0, 0.3342], ["Ni", "4i", 0, 0.5, 0.1683], ["Ru", "1c", 0.5, 0.5, 0], ["Al", "2h", 0.5, 0.5, 0.3375]]}}, "values": {"formation_energy_eV_per_atom": -0.247, "energy_above_hull_meV_per_atom": 36, "cohesive_energy_eV_per_atom": 4.86, "band_gap_eV": 0.0, "states_at_fermi_level_per_eV_per_atom": 0.72, "unenhanced_sommerfeld_coefficient_mJ_per_K2_per_mol_of_atoms": 1.69, "density_g_per_cm3": 8.46, "volume_Å3_per_atom": 11.18, "magnetic_order": "ferromagnetic", "kind_of_order_is_decided_in_this_method": true, "net_moment_μB_per_formula_unit": 5.87, "dimensions_of_bonding": 3, "is_polar": false, "nearest_neighbours_Å": {"Ni–Al": 2.48, "Ni–Ni": 2.5, "Ni–Ru": 2.52}, "neighbours": {"Ni1": "4 Ru at 2.52 Å and 8 Ni at 2.53 Å [cuboctahedron]", "Ni2": "4 Al at 2.48 Å and 8 Ni (4 at 2.50 and 4 at 2.52 Å) [cuboctahedron]", "Ni3": "8 Ni at 2.50 Å and 4 Al at 2.52 Å [cuboctahedron]", "Ni4": "8 Ni (2 at 2.50, 4 at 2.52 and 2 at 2.53 Å), 2 Al at 2.51 Å and 2 Ru at 2.53 Å [cuboctahedron]", "Ru": "12 Ni (4 at 2.52 and 8 at 2.53 Å) [cuboctahedron]", "Al": "12 Ni (4 at 2.48, 4 at 2.51 and 4 at 2.52 Å) [cuboctahedron]"}, "shortest_distances_of_other_pairs_Å": {"Al–Al": 3.46, "Ru–Ru": 3.56, "Ru–Al": 3.57}, "lowest_mixture_of_other_formulas": [{"formula": "Ni3Al", "space_group": "Pm-3m", "share_of_atoms": 0.667, "formation_energy_eV_per_atom": -0.424, "structure_is_from": "the Materials Project"}, {"formula": "Ni", "share_of_atoms": 0.25}, {"formula": "Ru", "share_of_atoms": 0.083}], "energy_above_that_mixture_meV_per_atom": 36}, "run_times": {"relaxation_and_ground_state": ["The learned potential PET-OMat, first guess at the structure, which DFT may not use (12 atoms): 7 s on 4 vCPUs (Intel Xeon).", "r²SCAN single point, 8 runs (12 atoms): from 8 s (256 k-points, light settings) to 37 s (256 k-points, spin-polarised, light settings) on 4 vCPUs (AMD EPYC), summing to 2.6 min.", "r²SCAN single point, 10 runs (spin-polarised): from 13 s to 49 s (both of those: 24 atoms, 128 k-points, light settings) on 16 vCPUs (AMD EPYC), summing to 4.0 min.", "r²SCAN relaxation, 2 runs (spin-polarised, 5 steps): 14 s (12 atoms, 288 k-points) and 29 s (24 atoms, 144 k-points) on 16 vCPUs (AMD EPYC).", "r²SCAN single point, 3 runs (24 atoms, 128 k-points, spin-polarised, light settings): 53 s to 2.8 min each on 16 vCPUs (AMD EPYC), summing to 5.0 min.", "r²SCAN single point with band energies (12 atoms, 784 k-points, bands at 164 k-points, spin-polarised): 23 s on 16 vCPUs (AMD EPYC).", "Together these used 2.9 vCPU-hours."]}}